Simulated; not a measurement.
{"formula": "WO3", "space_group": "Cmcm", "property": "effective masses", "method": {"name": "r²SCAN without spin–orbit coupling or phonons, as the bare bands' conductivity masses, averaged over each edge's carriers at 300 K", "program": "The DFT code and BoltzTraP2 26.3.1", "known_error": "In our tests against HSE06 with spin–orbit coupling, r²SCAN's mean masses were 8% off for the electrons of 12 semiconductors and 13% off for the holes of nine, which were mostly too light."}, "notes": ["A carrier's mass is the harmonic mean over directions.", "The distance to the next band is the least at one k-point, among the states within 0.1 eV of the edge.", "Spin–orbit coupling on its heavy atoms can change the masses markedly.", "Coordinates of k are in the reciprocal axes of the conventional cell.", "The remaining notes are on the crystal's structure and ground state.", "The gap in r²SCAN is typically 20 to 30% too narrow, by our tests.", "With spin–orbit coupling a gap in r²SCAN is usually too narrow, so it needn't be nearer the real one than the gap without."], "structure": {"cell": {"a": 5.469, "b": 5.505, "c": 7.431}, "sites": [["W", "4c", 0, 0.0637, 0.25], ["O", "4a", 0, 0, 0], ["O", "8g", 0.2526, 0.7699, 0.25]], "relaxed_in": "r²SCAN", "starting_structure": "a calculated one from the Materials Project"}, "values": {"electron_mass_mₑ": 0.46, "electron_masses_by_direction_mₑ": {"along c": 0.25, "along a": 0.82, "along b": 0.83}, "electron_density_of_states_mass_mₑ": 0.92, "effective_density_of_conduction_states_at_300_K_per_cm3": 2.2e+19, "conduction_bottom_at": "Γ", "distance_to_the_next_conduction_band_eV": 0.1, "hole_mass_mₑ": 1.7, "hole_masses_by_direction_mₑ": {"along c": 1.5, "along b": 1.7, "along a": 1.9}, "hole_density_of_states_mass_mₑ": 6.8, "effective_density_of_valence_states_at_300_K_per_cm3": 4.5e+20, "valence_top_at": "zone-boundary point k = (0, 1, 0)", "distance_to_the_next_valence_band_eV": 0.0}, "measured": ["Measured on WO3 (P21/c): electron mass 0.9 m_e (298 K, approximate value)."], "ground_state": {"method": "r²SCAN", "program": "dft", "energy_above_hull_meV_per_atom": 0, "magnetic_order": "none"}, "run_times": {"this_property": ["r²SCAN single point with band energies, 4 runs (8 atoms, 72 k-points): from 6 s (bands at 1 k-point) to 20 s (bands at 255 k-points) on 4 vCPUs (AMD EPYC), summing to 40 s.", "r²SCAN single point with band energies, 3 runs (8 atoms, 72 k-points): from 6 s (bands at 293 k-points) to 7 s (bands at 320 k-points) on 16 vCPUs (AMD EPYC), summing to 19 s.", "BoltzTraP2, band interpolation and Boltzmann transport (8 atoms, 6 bands, 612 irreducible k-points): 32 s on 4 vCPUs (Intel Xeon).", "Together these used 9.9 vCPU-minutes."]}}